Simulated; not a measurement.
{"formula": "CaYAgS3", "space_group": "Cmcm", "property": "relaxed structure and formation energy", "method": {"name": "r²SCAN", "program": "dft", "known_error": "On compounds other than oxides and halides in our tests, it missed measured formation enthalpies by 0.06 eV per atom and volumes by 1.6% on average. Its competing phases and elements may have used any of our builds. Put on one zero, their energies agreed within 0.13 meV per atom in nine of ten, but about one magnetic run in fifty ended in another state."}, "notes": ["A learned potential took the relaxation's first steps, and DFT finished it. No distortion of lower symmetry was looked for, except any that an order of spins or orbitals brings, so the crystal may be unstable against one.", "The hull is built from a list of measured and predicted phases of these elements, in the same method. Most of those were relaxed by a learned potential and then loosely by DFT, which in a few left the potential's cell as it was.", "In our tests the cohesive energies of 22 transition metals missed by 0.4 eV per atom on average, and a compound carries its elements' errors in proportion.", "A label such as S1 counts that element's sites, in the structure's order.", "Our list of phases has no other structure of this formula, so none was compared.", "r²SCAN puts Cu's and Ag's filled d levels too high, so such a compound's gap is typically 0.6 to 1.1 eV too narrow, and can close."], "structure": {"cell": {"a": 3.939, "b": 12.929, "c": 10.362}, "sites": [["Ag", "4c", 0, 0.4788, 0.25], ["Ca", "4c", 0, 0.7569, 0.25], ["Y", "4a", 0, 0, 0], ["S", "4c", 0, 0.0999, 0.25], ["S", "8f", 0, 0.3588, 0.0637]], "relaxed_in": "r²SCAN", "before_relaxation": {"source": "a calculated one from the Alexandria database", "space_group": "Cmcm", "cell": {"a": 3.947, "b": 12.974, "c": 10.416}, "sites": [["Ag", "4c", 0, 0.4786, 0.25], ["Ca", "4c", 0, 0.7576, 0.25], ["Y", "4a", 0, 0, 0], ["S", "4c", 0, 0.1009, 0.25], ["S", "8f", 0, 0.3584, 0.0635]]}}, "values": {"formation_energy_eV_per_atom": -1.777, "energy_above_hull_meV_per_atom": 87, "cohesive_energy_eV_per_atom": 4.77, "band_gap_eV": 2.02, "gap_is_direct": false, "least_direct_gap_eV": 2.24, "density_g_per_cm3": 4.19, "volume_Å3_per_atom": 21.98, "magnetic_order": "none", "dimensions_of_bonding": 3, "is_polar": false, "nearest_neighbours_Å": {"Ag–S": 2.48, "Y–S": 2.77, "Ca–S": 2.83}, "neighbours": {"Ag": "4 S (2 at 2.48 and 2 at 2.52 Å) and 4 Y at 3.27 Å [AgS₄ tetrahedron, angles 102 to 113°]", "Ca": "8 S (2 at 2.83, 4 at 3.06 and 2 at 3.58 Å) and 3 Ag (2 at 3.48 and 1 at 3.59 Å)", "Y": "6 S (4 at 2.77 and 2 at 2.89 Å) and 4 Ag at 3.27 Å [YS₆ octahedron, angles 85 to 95°]", "S1": "2 Ag at 2.52 Å (103° apart), 2 Ca at 2.83 Å and 2 Y at 2.89 Å", "S2": "1 Ag at 2.48 Å, 2 Y at 2.77 Å and 3 Ca (2 at 3.06 and 1 at 3.58 Å)"}, "shortest_distances_of_other_pairs_Å": {"Ag–Ag": 3.94, "Ca–Ca": 3.94, "Y–Y": 3.94}, "lowest_mixture_of_other_formulas": [{"formula": "YAgS2", "space_group": "Pnma", "share_of_atoms": 0.667, "formation_energy_eV_per_atom": -1.566, "structure_is_by_analogy": true}, {"formula": "CaS", "space_group": "Fm-3m", "share_of_atoms": 0.333, "formation_energy_eV_per_atom": -2.461, "structure_is_from": "the Materials Project"}], "energy_above_that_mixture_meV_per_atom": 87}, "notes_on_the_results": {"notes": ["Through its 4 S, Ag shares edges with 3 Ca and 4 Y, and corners with 2 Ag (Ag–S–Ag 103°) and 4 Ca. Through its 8 S, Ca shares faces with 2 Ca, edges with 3 Ag, 4 Ca and 6 Y, and corners with 4 Ag and 4 Y. Through its 6 S, Y shares edges with 4 Ag, 6 Ca and 2 Y, and corners with 4 Ca and 2 Y (Y–S–Y 127°).", "The formation energy is relative to fcc Ag, fcc Ca, hcp Y (ferromagnetic in r²SCAN, unlike the real metal; the moments lower that metal by about 40 meV per Y atom) and orthorhombic S₈.", "No moments survive from a start with parallel spins.", "The band gap is indirect, from Γ to the zone-boundary point k = (0, 1, 0). The least direct gap lies at a point near k = (0, 0.67, 0). Here k is in the reciprocal axes of the conventional cell."]}, "run_times": {"relaxation_and_ground_state": ["The learned potential PET-MAD, first guess at the structure, which DFT may not use (12 atoms): 13 s on 4 vCPUs (AMD EPYC).", "r²SCAN single point, 2 runs (12 atoms): 8 s (48 k-points, spin-polarised) and 18 s (180 k-points) on 4 vCPUs.", "r²SCAN relaxation (12 atoms, 48 k-points, 5 steps): 21 s on 4 vCPUs (Intel Xeon).", "r²SCAN single point with band energies, 2 runs (12 atoms, 48 k-points): 11 s (bands at 16 k-points) and 22 s (bands at 50 k-points) on 4 vCPUs (Intel Xeon).", "Together these used 6.2 vCPU-minutes."]}}